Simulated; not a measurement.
{"series": "CHCHCHC* → CHCHCC* + H*, on the clean faces of conductors", "what_changes": "the face", "about": "These values are gathered from the members' own records, and the series may have further members that aren't given here. A pair of members is compared in the methods that have both. The methods disagree on it if two put it in opposite orders, each by more than any stated margin, and it's otherwise too close to tell if one is within that margin. Signs are counted likewise. A percentage is null where the mean size is within the margin. Agreement between methods doesn't show that they're right.", "quantities": [{"quantity": "the reaction's energy, in eV", "methods_and_checks": ["Plane-wave PAW DFT. rev-vdW-DF2 made the structures and vibrations, from starts that learned potentials proposed, and r²SCAN+rVV10, optB88-vdW and RPBE are single points on those structures. optB88-vdW is close kin to rev-vdW-DF2, so their agreement shows little, and RPBE has no dispersion, so it binds large fragments too weakly. A star marks what is adsorbed. Each fragment is alone in its cell on a clean face, where a film that grows is crowded and rough. Energies are electronic, with no zero-point energy unless they say so. Against 9 binding energies of H, O and small molecules on Ru, Rh and Ir, derived from measurements, the mean absolute error was 0.33 eV (29% of the mean size) in rev-vdW-DF2, 0.49 (43%) in r²SCAN+rVV10, 0.33 (29%) in optB88-vdW and 0.29 (25%) in RPBE. In rev-vdW-DF2, all of them were too strong. RPBE's error is mostly that of NH₃ and two alkanes, which it binds too weakly or not at all. In rev-vdW-DF2, 7 differences between them of over 0.2 eV (0.61 on average) were 25% off, and 100% had the right sign. So rev-vdW-DF2 missed our pass mark (0.2 eV and 25%, with differences under 50% off and 85% right in sign). Trends between faces are barely tested. No measured case had a halogen, a precursor or a large ligand, or was on Mo or a compound."], "members": [{"member": "Al₃Ti(110)", "rev-vdW-DF2": 0.63, "r²SCAN+rVV10": 0.65, "optB88-vdW": 0.68, "RPBE": 0.82}, {"member": "CoSi₂(111)", "rev-vdW-DF2": 0.57, "r²SCAN+rVV10": 0.47, "optB88-vdW": 0.6, "RPBE": 0.63}, {"member": "IrAl(110)", "rev-vdW-DF2": 0.03, "r²SCAN+rVV10": -0.15, "optB88-vdW": 0.09, "RPBE": 0.12}, {"member": "η₂-CuAl(001)", "rev-vdW-DF2": 0.67, "r²SCAN+rVV10": 0.81, "optB88-vdW": 0.54, "RPBE": 0.67}], "agreement": {"margin": 0.05, "all methods but RPBE": {"on_each_member's_sign": {"agree": 3, "disagree": 1}, "on_each_pair's_order": {"agree": 4, "disagree": 2}}, "all methods": {"on_each_member's_sign": {"agree": 3, "disagree": 1}, "on_each_pair's_order": {"agree": 4, "disagree": 2}}, "r²SCAN+rVV10 against rev-vdW-DF2": {"on_each_member's_sign": {"agree": 3, "disagree": 0, "too_close_to_tell": 1}, "on_each_pair's_order": {"agree": 5, "disagree": 0, "too_close_to_tell": 1}, "mean_difference": -0.03, "mean_absolute_difference_as_percent_of_the_mean_size": 23.2, "mean_absolute_difference_in_changes_between_members_as_percent_of_their_mean_size": 54.5}, "optB88-vdW against rev-vdW-DF2": {"on_each_member's_sign": {"agree": 3, "disagree": 0, "too_close_to_tell": 1}, "on_each_pair's_order": {"agree": 4, "disagree": 1, "too_close_to_tell": 1}, "mean_difference": 0.0025, "mean_absolute_difference_as_percent_of_the_mean_size": 14.2, "mean_absolute_difference_in_changes_between_members_as_percent_of_their_mean_size": 29.8}, "RPBE against rev-vdW-DF2": {"on_each_member's_sign": {"agree": 3, "disagree": 0, "too_close_to_tell": 1}, "on_each_pair's_order": {"agree": 4, "disagree": 0, "too_close_to_tell": 2}, "mean_difference": 0.085, "mean_absolute_difference_as_percent_of_the_mean_size": 17.9, "mean_absolute_difference_in_changes_between_members_as_percent_of_their_mean_size": 30.3}}}, {"quantity": "the barrier, as the rise from the reactants to the highest of them, the top and the products, in eV", "methods_and_checks": ["Plane-wave PAW DFT. rev-vdW-DF2 made the structures and vibrations, from starts that learned potentials proposed, and r²SCAN+rVV10, optB88-vdW and RPBE are single points on those structures. optB88-vdW is close kin to rev-vdW-DF2, so their agreement shows little, and RPBE has no dispersion, so it binds large fragments too weakly. A star marks what is adsorbed. Each fragment is alone in its cell on a clean face, where a film that grows is crowded and rough. Energies are electronic, with no zero-point energy unless they say so. Against 15 barriers of small molecules on Ru, Rh, Ir and NiAl, derived from measurements (three are those of functionals that match molecular beams, one of them RPBE), the mean absolute error was 0.41 eV (46% of the mean size) in rev-vdW-DF2, 0.50 (55%) in r²SCAN+rVV10, 0.35 (39%) in optB88-vdW and 0.16 (18%) in RPBE. On average rev-vdW-DF2 put the 7 from the gas 0.56 eV (77%) too low, the 5 splittings on the surface 0.29 eV (31%) too low and the 3 recombinations 0.28 eV (22%) too high. In rev-vdW-DF2, 29 differences between them of over 0.2 eV (0.87 on average) were 58% off, and 86% had the right sign. So rev-vdW-DF2 missed our pass mark (0.2 eV and 25%, with differences under 50% off and 85% right in sign). RPBE met it. Trends between faces are barely tested. No measured case had a halogen, a precursor or a large ligand, or was on Mo or a silicide."], "members": [{"member": "Al₃Ti(110)", "rev-vdW-DF2": 0.96, "r²SCAN+rVV10": 1.03, "optB88-vdW": 1.02, "RPBE": 1.16}, {"member": "CoSi₂(111)", "rev-vdW-DF2": 1.52, "r²SCAN+rVV10": 1.49, "optB88-vdW": 1.54, "RPBE": 1.57}, {"member": "IrAl(110)", "rev-vdW-DF2": 1.24, "r²SCAN+rVV10": 1.26, "optB88-vdW": 1.29, "RPBE": 1.33}, {"member": "η₂-CuAl(001)", "rev-vdW-DF2": 1.69, "r²SCAN+rVV10": 1.72, "optB88-vdW": 1.79, "RPBE": 1.95}], "agreement": {"margin": 0.05, "all methods but RPBE": {"on_each_member's_sign": {"agree": 4, "disagree": 0}, "on_each_pair's_order": {"agree": 6, "disagree": 0}}, "all methods": {"on_each_member's_sign": {"agree": 4, "disagree": 0}, "on_each_pair's_order": {"agree": 6, "disagree": 0}}, "r²SCAN+rVV10 against rev-vdW-DF2": {"on_each_member's_sign": {"agree": 4, "disagree": 0}, "on_each_pair's_order": {"agree": 6, "disagree": 0}, "mean_difference": 0.0225, "mean_absolute_difference_as_percent_of_the_mean_size": 2.8, "mean_absolute_difference_in_changes_between_members_as_percent_of_their_mean_size": 12.6}, "optB88-vdW against rev-vdW-DF2": {"on_each_member's_sign": {"agree": 4, "disagree": 0}, "on_each_pair's_order": {"agree": 6, "disagree": 0}, "mean_difference": 0.0575, "mean_absolute_difference_as_percent_of_the_mean_size": 4.3, "mean_absolute_difference_in_changes_between_members_as_percent_of_their_mean_size": 10.1}, "RPBE against rev-vdW-DF2": {"on_each_member's_sign": {"agree": 4, "disagree": 0}, "on_each_pair's_order": {"agree": 6, "disagree": 0}, "mean_difference": 0.15, "mean_absolute_difference_as_percent_of_the_mean_size": 11.1, "mean_absolute_difference_in_changes_between_members_as_percent_of_their_mean_size": 30.0}}}]}